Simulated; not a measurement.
{"formula": "CaBi2Se4", "space_group": "R-3m", "property": "Seebeck coefficient against doping and temperature", "of": {"carriers": "electrons"}, "method": {"name": "Boltzmann equation at a constant relaxation time, on HSE06's bands with spin–orbit coupling, as our own script fitted them to its levels and r²SCAN's", "program": "The DFT code and BoltzTraP2 26.3.1", "known_error": "In our tests on 16 doped crystals with gaps under 1 eV in r²SCAN, it missed 66 measured coefficients by 20 μV/K in the median, and nine in ten by under 70. Our checks add no k-points between the lines that a note describes, so a value can occasionally be off by several times what they show, above all where many bands cross near an edge, as in a supercell."}, "notes": ["Each mass is that of one parabolic band with as many electrons and the same conductivity or Seebeck coefficient. Those are of the electrons alone, and count the undoped crystal's own among them.", "The values without an axis are for grains of all orientations side by side.", "While one sign of carrier conducts, the coefficient depends on how the relaxation time changes with energy, and not on its length. The second set of values has scattering in proportion to the density of states, which in doped crystals missed measurements by more, nearly always falling short, and sometimes had the wrong sign.", "Doping only moves the Fermi level in the static crystal's bands, which is crude at 10²¹ per cm³. Phonon drag and polarons are left out, and whether the crystal can be so doped or so heated isn't calculated.", "The remaining notes are on the crystal's structure and ground state.", "The ground state's two gaps alone don't show whether spin–orbit coupling has inverted the bands.", "Without spin–orbit coupling, the gap in r²SCAN+rVV10 of a compound of Pb, Bi or Po can be far wider than the real one, as it is in PbTe and Bi₂Te₃.", "With spin–orbit coupling a gap in r²SCAN+rVV10 is usually too narrow, unless the bands are inverted, so it needn't be nearer the real one than the gap without."], "caution": "Some of these results are doubtful; see the notes after them.", "structure": {"cell": {"a": 4.159, "c": 39.674}, "sites": [["Ca", "3a", 0, 0, 0], ["Bi", "6c", 0, 0, 0.4257], ["Se", "6c", 0, 0, 0.131], ["Se", "6c", 0, 0, 0.2906]], "relaxed_in": "r²SCAN+rVV10", "starting_structure": "a calculated one from the Alexandria database"}, "values": {"net_doping_per_cm3": [1e+18, 1e+19, 1e+20, 1e+21], "seebeck_coefficient_microvolt_per_K": {"300 K": [-299, -129, -39, null], "600 K": [-400, -215, -82, null], "900 K": [-302, -276, -127, null]}, "seebeck_coefficient_with_scattering_by_density_of_states_microvolt_per_K": {"300 K": [-239, -73, 8, null], "600 K": [-327, -140, -8, null], "900 K": [-309, -192, -37, null]}, "seebeck_coefficient_by_axis_microvolt_per_K": {"a": {"300 K": [-300, -130, -43, null], "600 K": [-403, -219, -86, null], "900 K": [-308, -281, -130, null]}, "c": {"300 K": [-291, -117, 49, null], "600 K": [-366, -175, 2, null], "900 K": [-231, -220, -63, null]}}, "conductivity_over_relaxation_time_1e18_per_ohm_m_s": {"300 K": [0.14, 1.2, 6.5, null], "600 K": [0.1, 0.96, 6.0, null], "900 K": [0.14, 0.76, 5.3, null]}, "conductivity_over_relaxation_time_by_axis_1e18_per_ohm_m_s": {"a": {"300 K": [0.18, 1.6, 9.4, null], "600 K": [0.14, 1.3, 8.5, null], "900 K": [0.19, 1.1, 7.7, null]}, "c": {"300 K": [0.043, 0.37, 0.85, null], "600 K": [0.029, 0.25, 0.79, null], "900 K": [0.032, 0.16, 0.71, null]}}, "undoped_seebeck_coefficient_microvolt_per_K": {"300 K": -381, "600 K": -232, "900 K": -166}, "undoped_seebeck_coefficient_with_scattering_by_density_of_states_microvolt_per_K": {"300 K": -703, "600 K": -406, "900 K": -283}, "undoped_seebeck_coefficient_by_axis_microvolt_per_K": {"a": {"300 K": -414, "600 K": -242, "900 K": -173}, "c": {"300 K": -153, "600 K": -151, "900 K": -86}}, "undoped_conductivity_over_relaxation_time_1e18_per_ohm_m_s": {"300 K": 1.1e-05, "600 K": 0.0087, "900 K": 0.099}, "undoped_conductivity_over_relaxation_time_by_axis_1e18_per_ohm_m_s": {"a": {"300 K": 1.5e-05, "600 K": 0.012, "900 K": 0.14}, "c": {"300 K": 4.3e-06, "600 K": 0.0026, "900 K": 0.024}}, "undoped_carriers_of_each_sign_per_cm3": {"300 K": 57000000000000.0, "600 K": 5.8e+16, "900 K": 8.8e+17}, "fermi_level_above_the_conduction_band_bottom_eV": {"300 K": [-0.02, 0.06, 0.23, null], "600 K": [-0.11, 0.02, 0.21, null], "900 K": [-0.21, -0.05, 0.18, null]}, "conductivity_mass_in_electron_masses": {"300 K": [0.21, 0.23, 0.43, null], "600 K": [0.27, 0.29, 0.47, null], "900 K": [0.36, 0.38, 0.53, null]}, "seebeck_mass_in_electron_masses": {"300 K": [0.22, 0.23, 0.28, null], "600 K": [0.25, 0.25, 0.31, null], "900 K": [0.28, 0.29, 0.35, null]}, "highest_power_factor_over_relaxation_time_1e10_W_per_m_K2_s": {"300 K": 2.0, "600 K": 6.3, "900 K": 13}, "doping_at_that_power_factor_per_cm3": {"300 K": 9e+18, "600 K": 6e+20, "900 K": 7e+20}, "seebeck_coefficient_at_that_power_factor_microvolt_per_K": {"300 K": -136, "600 K": -57, "900 K": -79}, "with_a_coefficient_of_at_least_100_microvolt_per_K": {"highest_power_factor_over_relaxation_time_1e10_W_per_m_K2_s": {"600 K": 5.0, "900 K": 8.7}, "doping_at_that_power_factor_per_cm3": {"600 K": 3e+19, "900 K": 2e+20}, "seebeck_coefficient_at_that_power_factor_microvolt_per_K": {"600 K": -149, "900 K": -100}}, "gap_of_these_bands_eV": 0.58}, "ground_state": {"method": "r²SCAN+rVV10", "program": "dft", "energy_above_hull_meV_per_atom": 19, "magnetic_order": "none"}, "notes_on_the_results": {"notes": ["The bands are r²SCAN's, corrected by a fit to HSE06's own levels at 47 k-points. Near the edges the fit misses a point that is left out of it by about 1 meV, on average.", "The bands have a gap of 0.58 eV, against a gap of 0.40 eV in r²SCAN with spin–orbit coupling. HSE06 was made self-consistent on a thin k-mesh, which can widen a narrow gap by about 0.05 eV.", "The sums count the calculated bands' states within 1.2 eV of the band edges, with BoltzTraP2's limit on the Fermi function's argument (fd._FD_XMAX) set to 60. For the second set, our script finds the mean squared velocity at each energy in bins of 0.005 meV, on up to eight randomly shifted k-meshes.", "BoltzTraP2 interpolated the bands from 451 k-points that symmetry leaves distinct, and misses further points near the edges by about 1 meV. The crystal's lattice planes lie up to 13.2 Å apart, so each k-point near a band edge was put on a line of 16 across the zone, at right angles to those planes. As a check, the sums were repeated with lines of half as many, and with a Fourier series that is smoother from one line to the next, each time with other random shifts. That changes the given tables of Seebeck coefficients and conductivities by 2% or less, with a coefficient's size taken as at least 86 μV/K and at most 500.", "The undoped crystal's own electrons and holes change the coefficient by 10 μV/K or more up to 10¹⁸ per cm³ at 900 K, and the second set's often at heavier doping and lower temperature too. Those values hang on the gap, and on giving electrons and holes the same relaxation time.", "The undoped values hang on the gap, and the coefficient above all on the assumption that electrons and holes have the same relaxation time. At 300 and 600 K they hold only for a perfect crystal, since a real one's defects can outnumber so few carriers.", "A null Seebeck coefficient at one doping is where the Fermi level would lie over 0.5 eV beyond the gap, which wasn't calculated.", "The highest power factor is sought among the dopings of 10¹⁷ to 10²¹ per cm³ that give the coefficient the carriers' own sign, and leave the Fermi level within 0.5 eV of the gap. At 600 and 900 K it is still rising at one of those limits. At 600 and 900 K its coefficient is under 100 μV/K in size, so the carriers' own conduction of heat would leave a poor thermoelectric."]}, "run_times": {"this_property": ["r²SCAN single point, 2 runs (7 atoms): 5 s (64 k-points) and 15 s (196 k-points) on 4 vCPUs (AMD EPYC).", "r²SCAN single point with band energies, 2 runs (7 atoms, 64 k-points): 10 s (bands at 3 k-points) and 11 s (bands at 48 k-points) on 4 vCPUs (AMD EPYC).", "r²SCAN+SOC single point with band energies, 4 runs (7 atoms, 64 k-points): from 9 s (bands at 27 k-points) to 14 s (bands at 32 k-points) on 16 vCPUs (Intel Xeon), summing to 45 s.", "r²SCAN+SOC single point with band energies (7 atoms, 64 k-points, bands at 4 k-points): 20 s on 4 vCPUs (Intel Xeon).", "Gaussian-process model of a hybrid's correction to the bands, 3 runs: 1 to 2 s each on 4 vCPUs, summing to 4 s.", "HSE06+SOC single point with band energies, 2 runs (7 atoms, 16 k-points, light settings): 3.2 min (bands at 19 k-points) and 4.2 min (bands at 24 k-points) on 16 vCPUs (Intel Xeon).", "r²SCAN+SOC single point with band energies, 3 runs (7 atoms, 64 k-points): from 53 s to 77 s (both of those: bands at 125 k-points) on 16 vCPUs (Intel Xeon), summing to 3.1 min.", "BoltzTraP2, band interpolation and Boltzmann transport, 3 runs (7 atoms, 5 bands): from 18 s to 22 s (both of those: 451 irreducible k-points) on 4 vCPUs (AMD EPYC), summing to 59 s.", "Together these used 3.1 vCPU-hours."]}}